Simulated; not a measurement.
{"series": "Pt(CH3)2(CO)*, on the clean faces of conductors", "what_changes": "the face", "about": "These values are gathered from the members' own records, and the series may have further members that aren't given here. A pair of members is compared in the methods that have both. The methods disagree on it if two put it in opposite orders, each by more than any stated margin, and it's otherwise too close to tell if one is within that margin. Signs are counted likewise. A percentage is null where the mean size is within the margin. Agreement between methods doesn't show that they're right.", "quantities": [{"quantity": "the energy of Pt(solid) + 3 CH4(g) + H2O(g) → Pt(CH3)2(CO)* + 4 H2(g), in eV", "methods_and_checks": ["Plane-wave PAW DFT. rev-vdW-DF2 made the structures and vibrations, from starts that learned potentials proposed, and r²SCAN+rVV10, optB88-vdW and RPBE are single points on those structures. optB88-vdW is close kin to rev-vdW-DF2, so their agreement shows little, and RPBE has no dispersion, so it binds large fragments too weakly. A star marks what is adsorbed. Each fragment is alone in its cell on a clean face, where a film that grows is crowded and rough. Energies are electronic, with no zero-point energy unless they say so. Against 9 binding energies of H, O and small molecules on Ru, Rh and Ir, derived from measurements, the mean absolute error was 0.33 eV (29% of the mean size) in rev-vdW-DF2, 0.49 (43%) in r²SCAN+rVV10, 0.33 (29%) in optB88-vdW and 0.29 (25%) in RPBE. In rev-vdW-DF2, all of them were too strong. RPBE's error is mostly that of NH₃ and two alkanes, which it binds too weakly or not at all. In rev-vdW-DF2, 7 differences between them of over 0.2 eV (0.61 on average) were 25% off, and 100% had the right sign. So rev-vdW-DF2 missed our pass mark (0.2 eV and 25%, with differences under 50% off and 85% right in sign). Trends between faces are barely tested. No measured case had a halogen, a precursor or a large ligand, or was on Mo or a compound. In all 26 whole reactions that were checked against tabulated enthalpies (of metal halides, carbonyls and RuO₄), all four methods put the way from the gaseous precursor to the film too far uphill, by a mean 1.6 to 1.9 eV a molecule (47% to 57% of the mean size). Their spread doesn't show this error, and how it's shared among the steps is unknown."], "members": [{"member": "Pt(111)", "rev-vdW-DF2": 2.41, "r²SCAN+rVV10": 2.47, "optB88-vdW": 2.29, "RPBE": 3.4}, {"member": "PtSi(011)", "note": "In DFT 2 of its 6 starts didn't stay whole, and the lowest of those became Pt(CH3)(CO)* + CH3*, so this minimum may be a high and short-lived one, whose energy is no guide to how strongly the face binds it.", "rev-vdW-DF2": 2.85, "r²SCAN+rVV10": 2.96, "optB88-vdW": 2.75, "RPBE": 3.5}], "agreement": {"margin": 0.05, "all methods but RPBE": {"on_each_member's_sign": {"agree": 2, "disagree": 0}, "on_each_pair's_order": {"agree": 1, "disagree": 0}}, "all methods": {"on_each_member's_sign": {"agree": 2, "disagree": 0}, "on_each_pair's_order": {"agree": 1, "disagree": 0}}, "r²SCAN+rVV10 against rev-vdW-DF2": {"on_each_member's_sign": {"agree": 2, "disagree": 0}, "on_each_pair's_order": {"agree": 1, "disagree": 0}, "mean_difference": 0.085, "mean_absolute_difference_as_percent_of_the_mean_size": 3.2, "mean_absolute_difference_in_changes_between_members_as_percent_of_their_mean_size": 11.4}, "optB88-vdW against rev-vdW-DF2": {"on_each_member's_sign": {"agree": 2, "disagree": 0}, "on_each_pair's_order": {"agree": 1, "disagree": 0}, "mean_difference": -0.11, "mean_absolute_difference_as_percent_of_the_mean_size": 4.2, "mean_absolute_difference_in_changes_between_members_as_percent_of_their_mean_size": 4.5}, "RPBE against rev-vdW-DF2": {"on_each_member's_sign": {"agree": 2, "disagree": 0}, "on_each_pair's_order": {"agree": 1, "disagree": 0}, "mean_difference": 0.82, "mean_absolute_difference_as_percent_of_the_mean_size": 31.2, "mean_absolute_difference_in_changes_between_members_as_percent_of_their_mean_size": 77.3}}}]}